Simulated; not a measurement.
{"formula": "Hf3Ti2Rh3", "space_group": "Immm", "property": "a calculation that gave no result", "of": {"calculation": "magnetocrystalline anisotropy", "settings": {"functional": "r2SCAN", "self-consistent": false}}, "method": {"name": "magnetocrystalline anisotropy, for the crystal as relaxed in r²SCAN", "program": "dft"}, "notes": ["The remaining notes are on the crystal's structure and ground state.", "r²SCAN can give a metal moments that are too large, or that the real one lacks, and can choose the wrong order."], "caution": "The crystal's structure or ground state is in some doubt; see the notes after the results.", "structure": {"cell": {"a": 3.362, "b": 4.41, "c": 18.516}, "sites": [["Hf", "2a", 0, 0, 0], ["Hf", "4j", 0.5, 0, 0.3754], ["Ti", "4i", 0, 0, 0.2437], ["Rh", "2c", 0.5, 0.5, 0], ["Rh", "4j", 0.5, 0, 0.1209]], "relaxed_in": "r²SCAN", "starting_structure": "a calculated one from the Alexandria database"}, "ground_state": {"method": "r²SCAN", "program": "dft", "energy_above_hull_meV_per_atom": 28, "magnetic_order": "antiferromagnetic"}, "notes_on_the_results": {"notes": ["The anisotropy is not settled, since the spins' response to spin–orbit coupling could not be solved.", "The remaining notes are on the crystal's structure and ground state.", "Another structure of this formula, one built by analogy with a form of Hf₃Ti₂Ga₃, in space group P6_3/mcm, lies 26 meV per atom below the crystal.", "In its magnetic order, a distortion shifts atoms by up to 0.03 Å, which is averaged out in the structure that is given."]}, "run_times": {"this_calculation": ["r²SCAN single point with force-theorem magnetic anisotropy, stopped by an error (16 atoms, 162 k-points, spin-polarised): 2.4 min on 16 vCPUs (Intel Xeon)."]}}